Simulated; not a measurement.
{"formula": "SrCa8Pd6", "space_group": "R-3", "property": "orbital make-up of the electronic states", "method": {"name": "r²SCAN, with Löwdin's projections of the states", "program": "our DFT code", "known_error": "In our tests on 61 crystals, our DFT code and VASP agreed within 0.05 eV on a centre and 1 point on a share nine times in ten, but another choice of orbitals often changes a share by 10 to 60% of itself, and typically moves a centre by 0.1 eV, or by 0.3 for an early metal's d and 0.7 for a metal's p."}, "notes": ["Our DFT code projects the states on free atoms' orbitals, made orthogonal by Löwdin's method, and our own script averages over energy, so counts and shares are approximate.", "A shell's centre is the mean energy of the middle 80% of its filled states, over all its element's atoms, and its marks are the means around their 10% and 90% points. Its count includes its share of the bonds, so a formally empty shell has one too.", "Energies are from the Fermi level, and states are counted down to −12 eV. A shell may have gaps between its marks, so its centre is a mean and needn't be a level. Weight in a distant band can pull a mark far out, and the centre too.", "Densities of states are of both spins, and are converged to about 5%, except beside narrow peaks and in dips. Those at the Fermi level are averaged over about 0.1 eV, so beside a steep edge they take in its tail.", "The empty d shells of Sr and Ca are projected on for the shares, and not for the counts.", "The d shells of Sr and Ca are wide enough to take in part of the neighbours' states, so their weight at the Fermi level can be too high."], "caution": "Some of these results are doubtful; see the notes after them.", "structure": {"cell": {"a": 8.705, "c": 18.191}, "sites": [["Sr", "3a", 0, 0, 0], ["Ca", "6c", 0, 0, 0.3354], ["Ca", "18f", 0.0039, 0.3416, 0.8885], ["Pd", "18f", 0.0002, 0.3396, 0.0534]], "relaxed_in": "r²SCAN", "starting_structure": "a calculated one from the Alexandria database"}, "values": {"filled_shells": {"Pd 4d": {"electrons_per_atom": 9.7, "centre_eV": -2.83, "lower_mark_eV": -3.3, "upper_mark_eV": -2.3}}, "states_at_the_fermi_level_per_eV_per_atom": 0.41, "mean_states_per_eV_per_atom_in_ranges_from_the_fermi_level": {"−1.5 to 0 eV": 0.36, "−0.3 to 0 eV": 0.51, "0 to 0.3 eV": 0.35, "0 to 1.5 eV": 0.6}, "shares_at_the_fermi_level_percent": {"Ca 3d": 43, "Sr 4d": 7, "Pd 4d": 7, "the rest": 43}, "states_at_the_fermi_level_per_eV_per_atom_of_its_element": {"Sr 4d": 0.46, "Ca 3d": 0.33, "Pd 4d": 0.071}}, "ground_state": {"method": "r²SCAN", "program": "our DFT code", "energy_above_hull_meV_per_atom": 65, "magnetic_order": "none"}, "notes_on_the_results": {"notes": ["Within 1.5 eV of the Fermi level the density of states, per eV and atom and averaged over about 0.1 eV, is highest (0.96) at +0.75 eV. Within 1.5 eV of the Fermi level it is lowest (0.10) at −1.05 eV.", "The rest of the states lies in shells that aren't named, such as most elements' outer s, or in no orbital, as between the atoms. At the Fermi level it is so large that the named shells are a poor description. Most metals' empty p shells aren't projected on, so their neighbours' counts and shares take in part of that weight."]}, "run_times": {"this_property": ["Our DFT code, r²SCAN single point with density of states, 2 runs (15 atoms, 5×5×5 k-mesh, 10×10×10 k-mesh for the density of states): 37 to 39 s each on 16 vCPUs (AMD EPYC).", "Of these, the runs added for the analysis of the shells (methods run: r²SCAN) used 9.9 vCPU-minutes.", "Of these, the runs added for the analysis of the Fermi level (methods run: r²SCAN) used 10 vCPU-minutes.", "A calculation may also rest on runs that weren't added for it."]}}